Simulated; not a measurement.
{"formula": "K4SrSi3O9", "space_group": "Ama2", "property": "dielectric response", "method": {"name": "r²SCAN perturbation theory, at 0 K", "program": "dft", "known_error": "In our tests against measurements, in r²SCAN, electronic permittivities of main-group and closed-shell compounds were typically 4% too high (65 crystals)."}, "notes": ["The indices and the reflectance, at normal incidence, hold well below the gap and above the vibrations, and the polarisability is by Clausius and Mossotti's relation. A single permittivity is a mean over directions, and the single index and the reflectance follow from the mean electronic permittivity. The principal indices are listed lowest first, and the birefringence is their spread.", "Tensors have x along a and y in the plane of a and b, and a Born tensor is that of the atom at its site's listed position, with a row for each direction of the field. An element's sites are numbered in the structure's order.", "The listed frequencies are harmonic, at Γ and transverse, with each degenerate set given once, and a negative one is imaginary. Stability away from Γ wasn't calculated.", "The remaining notes are on the crystal's structure and ground state.", "The gap in r²SCAN is typically 20 to 30% too narrow, by our tests."], "values": {"static_permittivity": null, "electronic_permittivity": 2.53, "ionic_permittivity": null, "refractive_index": 1.59, "principal_refractive_indices": [1.589, 1.59, 1.592], "birefringence": 0.003, "reflectance_below_the_gap": 0.052, "electronic_polarisability_Å3_per_formula_unit": 21.0, "static_permittivity_tensor": null, "electronic_permittivity_tensor": [[2.53, 0, 0], [0, 2.53, 0], [0, 0, 2.53]], "born_charges_e": [{"site": "K1", "mean": 1.16, "tensor": [[1.15, -0.04, 0], [-0.03, 1.1, 0], [0, 0, 1.23]]}, {"site": "K2", "mean": 1.18, "tensor": [[1.17, 0.05, 0], [0.06, 1.11, 0], [0, 0, 1.25]]}, {"site": "K3", "mean": 1.16, "tensor": [[1.2, 0, 0], [0, 1.15, -0.07], [0, -0.08, 1.11]]}, {"site": "K4", "mean": 1.2, "tensor": [[1.11, 0, 0], [0, 1.17, -0.05], [0, -0.09, 1.32]]}, {"site": "Sr", "mean": 2.45, "tensor": [[2.36, 0, 0], [0, 2.53, 0.06], [0, 0.1, 2.48]]}, {"site": "Si1", "mean": 2.99, "tensor": [[3.05, 0, 0], [0, 2.79, 0.18], [0, 0.1, 3.13]]}, {"site": "Si2", "mean": 2.96, "tensor": [[3.14, -0.02, 0.09], [-0.07, 3.05, -0.15], [0.01, 0.16, 2.68]]}, {"site": "O1", "mean": -1.84, "tensor": [[-1.4, 0.46, 0], [0.37, -2.91, 0], [0, 0, -1.22]]}, {"site": "O2", "mean": -1.74, "tensor": [[-1.41, 0, 0], [0, -2.12, -0.06], [0, 0.02, -1.69]]}, {"site": "O3", "mean": -1.8, "tensor": [[-1.36, 0, 0], [0, -1.66, -0.5], [0, -0.57, -2.4]]}, {"site": "O4", "mean": -1.75, "tensor": [[-2.13, -0.38, -0.16], [-0.43, -1.68, -0.11], [-0.11, -0.02, -1.44]]}, {"site": "O5", "mean": -1.73, "tensor": [[-1.67, 0.24, 0.16], [0.28, -1.68, -0.24], [0.23, -0.26, -1.84]]}, {"site": "O6", "mean": -1.85, "tensor": [[-2.27, 0.17, -0.93], [0.19, -1.26, 0.04], [-0.85, -0.02, -2.01]]}], "infrared_active_frequencies_cm-1": [53, 68, 74, 74, 74, 87, 89, 94, 103, 108, 111, 115, 116, 121, 123, 126, 130, 133, 137, 138, 140, 143, 149, 151, 154, 159, 171, 179, 179, 181, 189, 189, 196, 201, 210, 221, 241, 252, 259, 274, 279, 290, 321, 339, 342, 354, 376, 385, 413, 421, 428, 437, 460, 465, 480, 486, 495, 524, 529, 584, 599, 661, 673, 898, 899, 906, 911, 921, 962, 972, 982, 993, 1001, 1016, 1022, 1027, 1033, 1070], "permittivity_that_each_adds": null, "other_optical_frequencies_cm-1": [-28, 99, 110, 127, 135, 140, 153, 167, 202, 259, 274, 306, 358, 394, 469, 505, 605, 705, 918, 985, 1019], "highest_polar_longitudinal_frequency_cm-1": 1075}, "structure": {"cell": {"a": 10.999, "b": 7.945, "c": 11.919}, "sites": [["K", "4a", 0, 0, 0], ["K", "4a", 0, 0, 0.4441], ["K", "4b", 0.25, 0.0539, 0.6566], ["K", "4b", 0.25, 0.2234, 0.9491], ["Sr", "4b", 0.25, 0.4901, 0.7099], ["Si", "4b", 0.25, 0.2758, 0.4089], ["Si", "8c", 0.0311, 0.3057, 0.2305], ["O", "4a", 0, 0, 0.6847], ["O", "4b", 0.25, 0.074, 0.4192], ["O", "4b", 0.25, 0.378, 0.524], ["O", "8c", 0.0903, 0.2802, 0.778], ["O", "8c", 0.1027, 0.2134, 0.1314], ["O", "8c", 0.1289, 0.3385, 0.3362]], "relaxed_in": "r²SCAN", "starting_structure": "a calculated one from the Materials Project"}, "ground_state": {"method": "r²SCAN", "program": "dft", "energy_above_hull_meV_per_atom": 0, "magnetic_order": "none"}, "notes_on_the_results": {"notes": ["The static permittivity is too unsure to count as a result. A vibration at Γ is imaginary, at 28i cm⁻¹, so in r²SCAN the crystal would distort, unless zero-point motion or heat holds it. The ions' response holds only at a minimum. Moving the atoms along the vibration at 28i cm⁻¹ would lower the space group to C2. As calculated, the static permittivity would be 7.30 along a, 9.06 along b and 6.94 along c, with a mean of 7.77.", "The lowest optical vibration's kinetic energy is 45% O, 32% K and 20% Sr, and the highest one's 55% O and 45% Si.", "By site, the lowest vibration's kinetic energy is 28% K1, 24% O6, 20% Sr and 12% O5."]}, "run_times": {"this_property": ["r²SCAN DFPT Γ-point phonons, permittivity and Born charges with their ground state (34 atoms, 24 k-points, further k-points of its own for the field's response): 2.9 min on 16 vCPUs (Intel Xeon)."]}}